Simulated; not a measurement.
{"step": "CH2CH* → C2H2* + H*", "face": "C54-TiSi₂(111)", "about": "Part of a network of reactions for the thermal atomic layer deposition of TiSi2 on itself. The slab was cut from the crystal at rev-vdW-DF2's lattice (a = 4.805, b = 8.267, c = 8.541 Å), and is 6.9 Å thick, with its lowest 42% of atoms held and Si outermost. In rev-vdW-DF2 it had the lowest surface energy of 26 endings of 9 low-index faces that aren't polar, each in its smallest cell, at chemical potentials midway between those of the film's equilibria with its two neighbouring solids. In rev-vdW-DF2's tests of this slab with Cl, CO and an adatom, a finer k-mesh than the energies' moved an energy of adsorption by up to 0.01 eV (1.1%), a wider cell (where the site was the same) by 0.006 eV (0.5%), and more held layers by 0.04 eV (3.5%), where the percentages are of those energies' mean size. The film is taken to be this form of the crystal, though it may grow in another, or be amorphous.", "method": "Plane-wave PAW DFT in our DFT code. rev-vdW-DF2 made the structures and vibrations, from starts that learned potentials proposed, and r²SCAN+rVV10, optB88-vdW and RPBE are single points on those structures. optB88-vdW is close kin to rev-vdW-DF2, so their agreement shows little, and RPBE has no dispersion, so it binds large fragments too weakly. A star marks what is adsorbed. Each fragment is alone in its cell on a clean face, where a film that grows is crowded and rough. Energies are electronic, with no zero-point energy unless they say so. The slab is Ti24Si48, with its lowest 30 atoms held, in a cell of 1.36 nm² by 22.5 Å, with a dipole correction. Its k-mesh is 2×2 shifted for structures and 3×3 for energies, which are extrapolated from a Gaussian smearing of 0.2 eV. Each energy had a search for lower electronic states. rev-vdW-DF2's also tested for a magnet, and the other methods have spin only where it found one. Wavenumbers are with the slab held still, so by the reduced mass the stretch of a bond to one of its atoms is too low, by up to about half where that atom is much the lighter. Reactants and products are each at their lowest found, and apart, from runs that aren't among those timed here. Atoms count as bonded within 1.22 times the sum of their covalent radii plus 0.1 Å, and hollows of different stacking aren't told apart.", "search": "The learned potential PET-MAD began 18 scans and 40 guesses with the bonds half made, and refined the lowest, which it also tried at 24 other places. Another learned potential climbed from 32 copies of the lowest tops. DFT tried 3 of the lowest paths, and a lower one may exist. Moves between sites and conformers are taken to be faster than the step. One calculator jumped between all these structures, which is the likely cause of any warning on its trajectory's energy.", "known_errors": ["Against 15 barriers of small molecules on Ru, Rh, Ir and NiAl, derived from measurements (three are those of functionals that match molecular beams, one of them RPBE), the mean absolute error was 0.41 eV (46% of the mean size) in rev-vdW-DF2, 0.50 (55%) in r²SCAN+rVV10, 0.35 (39%) in optB88-vdW and 0.16 (18%) in RPBE. On average rev-vdW-DF2 put the 7 from the gas 0.56 eV (77%) too low, the 5 splittings on the surface 0.29 eV (31%) too low and the 3 recombinations 0.28 eV (22%) too high. In rev-vdW-DF2, 29 differences between them of over 0.2 eV (0.87 on average) were 58% off, and 86% had the right sign. So rev-vdW-DF2 missed our pass mark (0.2 eV and 25%, with differences under 50% off and 85% right in sign). RPBE met it. Trends between faces are barely tested. No measured case had a halogen, a precursor or a large ligand, or was on Mo or a silicide.", "A random 162 steps were searched again on PET-MAD alone, about three times as hard and from another seed. In rev-vdW-DF2 its top was over 0.1 eV lower (about 14% of a typical barrier) in 24, and that much higher in 11. Only 10 of the lower ones were converged saddles that lead to the products, and those were at most 0.5 eV lower.", "As a test of the program alone, VASP made r²SCAN+rVV10 single points on the same structures for 1099 steps of smaller fragments without spin. Its barriers differed from our DFT code's by a mean 0.004 eV (0.6% of their mean size), and by at most 0.03."], "outcome": "The top is a saddle that was converged on DFT's forces, with a negative curvature along its mode. DFT relaxations from its two sides gave the structures before and after it. Those could stop at 0.05 eV/Å, so either may be a shelf and no true minimum.", "top_above_the_reactants_eV": {"rev-vdW-DF2": 0.66, "r²SCAN+rVV10": 0.73, "optB88-vdW": 0.68, "RPBE": 0.73, "range": "0.07 eV, 10% of their mean size (0.07 eV without RPBE)"}, "reaction_energy_eV": {"rev-vdW-DF2": 0.01, "r²SCAN+rVV10": 0.05, "optB88-vdW": -0.02, "RPBE": 0.06, "range": "0.08 eV, of values near zero (0.07 eV without RPBE)", "signs": "too near zero to tell"}, "rates": {"about": "By transition-state theory, at kT/h over the highest in free energy of the top and the two sides, with no tunnelling, diffusion or count of equivalent paths. Where two fragments meet, a constant is per site, and is to be multiplied by both coverages. The adsorbate's atoms vibrate harmonically on a rigid slab, with imaginary modes and those under 50 cm⁻¹ raised to that, which understates the entropy of what is loosely bound.", "°C": [200, 300, 400], "forward": {"rev-vdW-DF2_zero_point_change_to_the_top_eV": -0.14, "rev-vdW-DF2_prefactor_over_the_top_at_300_°C_per_s": "5.4e+12", "log10_rate_constant_per_s": {"rev-vdW-DF2": [7.1, 8.1, 8.9], "r²SCAN+rVV10": [6.4, 7.5, 8.3], "optB88-vdW": [6.9, 8.0, 8.7], "RPBE": [6.4, 7.6, 8.4], "range": [0.7, 0.6, 0.6], "range_without_RPBE": [0.7, 0.6, 0.6]}}, "backward": {"rev-vdW-DF2_zero_point_change_to_the_top_eV": -0.04, "rev-vdW-DF2_prefactor_over_the_top_at_300_°C_per_s": "6.9e+12", "log10_rate_constant_per_s": {"rev-vdW-DF2": [6.3, 7.5, 8.3], "r²SCAN+rVV10": [5.9, 7.2, 8.0], "optB88-vdW": [5.7, 7.0, 7.9], "RPBE": [6.1, 7.3, 8.2], "range": [0.6, 0.5, 0.4], "range_without_RPBE": [0.6, 0.5, 0.4]}}}, "in_rev-vdW-DF2": {"apart": {"CH2CH*": "C to 1 Si and 1 Ti (×2)", "C2H2*": "C to 1 Si and 1 Ti (×2)", "H*": "H to 1 Si and 1 Ti"}, "along_the_path": {"before": {"eV_against_the_top_on_the_structures_mesh": -0.67, "parting_C3–H5_Å": 1.1, "bonded": "C to 1 Si and 1 Ti (×2)"}, "top": {"eV_against_the_top_on_the_structures_mesh": 0.0, "parting_C3–H5_Å": 1.52, "bonded": "C to 1 Si and 1 Ti (×2); H to 1 Si and 1 Ti"}, "after": {"eV_against_the_top_on_the_structures_mesh": -0.26, "parting_C3–H5_Å": 2.29, "bonded": "C to 1 Si and 1 Ti (×2); H to 1 Si and 2 Ti"}}, "at_the_top": {"bonds_to_the_slab_Å": {"C1–Si(s)": [1.83], "C1–Ti(s)": [2.4], "C3–Si(s)": [1.92], "C3–Ti(s)": [2.34], "H5–Si(s)": [1.83], "H5–Ti(s)": [1.85]}, "own_bonds_Å": {"C1–H2": 1.1, "C1–C3": 1.42, "C3–H4": 1.1}, "bader_charge_e": -1.87, "bader_charges_e": {"C1": -0.95, "H2": 0.05, "C3": -0.77, "H4": 0.06, "H5": -0.26}, "work_function_eV": {"clean": 4.68, "with_it": 4.48}, "d_band_centre_of_the_bonded_atoms_when_clean_eV": 1.13, "largest_move_of_a_slab_atom_Å": 0.51, "wavenumbers_cm-1": "705i 243 338 422 525 638 691 725 950 1022 1185 1235 1405 2987 3017", "structure_Å": "C1 0.00 0.00 1.22; H2 -0.53 0.56 2.00; C3 1.41 0.16 1.08; H4 2.00 0.55 1.92; H5 1.66 1.51 0.44; Ti(s) 0.50 0.99 -0.91; Si(s) -0.91 -1.13 0.11; Si(s) 2.28 -0.76 -0.35; Si(s) 1.64 3.29 0.01"}}, "run_times": ["a search for a fragment's poses with the learned potential PET-MAD (77 atoms): 231 s on 16 vCPUs (AMD EPYC).", "a search for a step's saddles with the learned potential PET-MAD (77 atoms): 492 s on 16 vCPUs (AMD EPYC).", "rev-vdW-DF2 search for a saddle and its ends in our DFT code, with the learned potential PET-MAD choosing the steps (77 atoms): 718 s on 16 vCPUs (AMD EPYC).", "rev-vdW-DF2 relaxation of a slab in our DFT code (72 atoms): 25 s on 16 vCPUs (AMD EPYC).", "rev-vdW-DF2 single point on a slab in our DFT code, with a search for lower electronic states, 3 runs (72 to 77 atoms): 15 to 294 s each on 16 vCPUs (AMD EPYC).", "r²SCAN+rVV10 single point on a slab in our DFT code, with a search for lower electronic states, 2 runs (72 to 77 atoms): 68 to 109 s each on 16 vCPUs (AMD EPYC).", "optB88-vdW single point on a slab in our DFT code, with a search for lower electronic states, 2 runs (72 to 77 atoms): 23 to 141 s each on 16 vCPUs (AMD EPYC, Intel Xeon).", "RPBE single point on a slab in our DFT code, with a search for lower electronic states, 2 runs (72 to 77 atoms): 31 to 44 s each on 16 vCPUs (AMD EPYC).", "searches for saddles and their ends with a learned potential, and not DFT (77 atoms): 8 s on one shared H100.", "rev-vdW-DF2 force constants of an adsorbate by finite differences in our DFT code (77 atoms): 459 s on 16 vCPUs (AMD EPYC)."]}